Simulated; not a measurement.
{"formula": "CaMg2Bi2", "space_group": "P-3m1", "property": "relaxed structure and ground state", "method": {"name": "LDA", "program": "dft", "in_general": "The crystal is relaxed with density functional theory in a plane-wave PAW code, using LDA, the local density approximation, with spin. DFT starts from a learned potential's guess (PET-MAD or PET-OMat) where that lies near the starting structure, and from the starting structure too where the guess goes far. A few collinear magnetic orders are tried wherever a moment survives, and the relaxation keeps the starting symmetry unless such an order lowers it. All this is at 0 K, for perfectly ordered crystals, without zero-point energy, spin–orbit coupling, a Hubbard U or long-range dispersion forces.", "caveats": ["Spin–orbit coupling, which is left out, may narrow or close this gap. In our tests on 266 insulators with bismuth, pooled over methods from PBE and r²SCAN to hybrids and G₀W₀, it took 0.45 eV off the gap in the median, and up to 1.7.", "Its PAW files were made for PBE, and in tests two programs' LDA formation energies typically differed by 0.01 eV per atom, and by 0.02 in oxides."]}, "values": {"volume_Å3_per_atom": 28.37, "density_g_per_cm3": 5.93, "formation_energy_eV_per_atom": -0.62, "band_gap_eV": 0.6, "least_direct_gap_eV": 0.63, "magnetic_order": "none"}, "structure": {"cell": {"a": 4.678, "c": 7.487}, "sites": [["Ca", "1a", 0, 0, 0], ["Mg", "2d", "1/3", "2/3", 0.3705], ["Bi", "2d", "1/3", "2/3", 0.7636]], "relaxed_in": "LDA", "starting_structure": "a measured one from the Crystallography Open Database", "before_relaxation": {"space_group": "P-3m1", "cell": {"a": 4.724, "c": 7.651}, "sites": [["Ca", "1a", 0, 0, 0], ["Mg", "2d", "1/3", "2/3", 0.3699], ["Bi", "2d", "1/3", "2/3", 0.7587]]}}, "measured": ["Measured at 173 K: a = 4.724 Å and c = 7.651 Å (May et al., Inorganic Chemistry, 2011; COD 4326718). The relaxed volume is 4.0% smaller. In the measured cell, the relaxed fractional coordinates put every atom within 0.04 Å of its measured place."], "notes_on_the_results": {"notes": ["Relaxed CaMg₂Bi₂: space group P-3m1, 5 atoms in the primitive cell, 28.37 Å³ per atom, 5.93 g/cm³", "Neighbours: Ca has 6 Bi at 3.23 Å [octahedron]. Mg has 4 Bi (3 at 2.88 and 1 at 2.94 Å) and 3 Mg at 3.32 Å. Bi has 4 Mg (3 at 2.88 and 1 at 2.94 Å) and 3 Ca at 3.23 Å. The shortest Ca–Mg distance is 3.87 Å.", "Formation energy: −0.620 eV per atom, from fcc Ca (space group Fm-3m), hcp Mg (space group P6_3/mmc) and rhombohedral Bi (space group R-3m).", "Magnetism: no moments survive from a start with parallel spins.", "Band gap (LDA): 0.60 eV, indirect, from Γ to M. The least direct gap is 0.63 eV, at Γ. Spin–orbit coupling, which is left out, may narrow or close this gap. In our tests on 266 insulators with bismuth, pooled over methods from PBE and r²SCAN to hybrids and G₀W₀, it took 0.45 eV off the gap in the median, and up to 1.7."]}, "run_times": {"this_calculation": ["LDA single point, 2 runs (5 atoms): 4 s (75 k-points, spin-polarised) and 5 s (320 k-points) on 4 vCPUs (Intel Xeon).", "LDA relaxation (5 atoms, 144 k-points, 6 steps): 7 s on 4 vCPUs (Intel Xeon).", "LDA single point with band energies, 3 runs (5 atoms, 240 k-points): from 5 s (bands at 6 k-points) to 9 s (bands at 117 k-points) on 4 vCPUs (Intel Xeon), summing to 20 s.", "Together these used 2.4 vCPU-minutes."]}}